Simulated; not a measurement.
{"series": "Capture at the (+2/+1) level of Se on an anion's site, in several hosts", "what_changes": "the host", "about": "These values are gathered from the members' own records, and the series may have further members that aren't given here. A pair of members is compared in the methods that have both. The methods disagree on it if two put it in opposite orders, each by more than any stated margin, and it's otherwise too close to tell if one is within that margin. Signs are counted likewise. A percentage is null where the mean size is within the margin. Agreement between methods doesn't show that they're right.", "quantities": [{"quantity": "the level above the valence band, in eV", "methods_and_checks": ["DFT, in supercells of 120 to 224 sites, with the screened hybrid HSE06, r²SCAN with 1/ε∞ of exact exchange (DD-r²SCAN), the middle-range hybrid HISS and plain r²SCAN. Each has its own band edges and its own curves, along the line between the two charges' minima. A small v is a vacancy. HSE06's levels passed their lab check, missing 55 measured ones, mostly in Si, Ge and GaN, by 0.13 eV on average (10% of the gap), while HISS's and r²SCAN's failed it. HSE06's differences within a host missed by 0.14 eV, nearly their own mean size, its only three in oxides were about 0.4 eV too shallow, and no gate oxide or silicon nitride was checked."], "members": [{"member": "Se_O in wurtzite ZnO", "note": "Its own record has further notes.", "HSE06": 0.29, "DD-r²SCAN": 0.58, "HISS": 0.74}, {"member": "Se_O in bixbyite In₂O₃", "note": "+1 is never the stable charge.", "HSE06": 2.0, "DD-r²SCAN": 2.39, "HISS": 2.59, "r²SCAN": 1.1}, {"member": "Se_O in crystalline InGaZnO₄, with Ga and Zn ordered in rows", "note": "It lies on site 3 of O's 4 kinds (2 Ga and 2 Zn at a mean 2.03 Å in the crystal). +1 is never the stable charge. Its own record has further notes.", "HSE06": 1.38, "DD-r²SCAN": 1.81, "HISS": 1.93}, {"member": "Se_O in β-Ga₂O₃", "note": "It lies on site 1 of O's 3 kinds (3 Ga at a mean 1.91 Å in the crystal). +1 is never the stable charge. Its own record has further notes.", "HSE06": 1.95, "DD-r²SCAN": 2.52, "HISS": 2.59, "r²SCAN": 0.88}, {"member": "Se_O in monoclinic ZrO₂", "note": "Its own record has further notes. In Se_O(+2), Se has left its site. In Se_O(+1), Se has left its site.", "HSE06": 2.74, "DD-r²SCAN": 2.97, "HISS": 3.29, "r²SCAN": 1.82}, {"member": "Se_O in monoclinic HfO₂", "note": "It lies on site 2 of O's 2 kinds (3 Hf at a mean 2.08 Å in the crystal). +1 is never the stable charge. Its own record has further notes. In Se_O(+2), Se has left its site. In Se_O(+1), Se has left its site.", "HSE06": 2.56, "DD-r²SCAN": 2.89, "HISS": 3.13, "r²SCAN": 1.67}, {"member": "Se_O in α-Al₂O₃", "note": "+2 is never the stable charge. +1 is never the stable charge. Its own record has further notes.", "HSE06": 2.36, "DD-r²SCAN": 3.33, "HISS": 2.99, "r²SCAN": 1.38}]}, {"quantity": "the mean of the two charges' relaxation energies, in eV", "methods_and_checks": ["DFT, in supercells of 120 to 224 sites, with the screened hybrid HSE06, r²SCAN with 1/ε∞ of exact exchange (DD-r²SCAN), the middle-range hybrid HISS and plain r²SCAN. Each has its own band edges and its own curves, along the line between the two charges' minima. A small v is a vacancy. These missed their lab check: 20 in HSE06, mostly in GaN, were too large by 0.17 eV on average (53% of their mean), as an offset and not a factor, though changes within a host were good to 28%."], "members": [{"member": "Se_O in wurtzite ZnO", "note": "Its own record has further notes. HSE06's, DD-r²SCAN's and HISS's rest on an extended curve.", "HSE06": 1.83, "DD-r²SCAN": 2.01, "HISS": 2.27}, {"member": "Se_O in bixbyite In₂O₃", "note": "+1 is never the stable charge. HSE06's, DD-r²SCAN's, HISS's and r²SCAN's rest on an extended curve.", "HSE06": 1.67, "DD-r²SCAN": 1.78, "HISS": 1.91, "r²SCAN": 1.42}, {"member": "Se_O in crystalline InGaZnO₄, with Ga and Zn ordered in rows", "note": "It lies on site 3 of O's 4 kinds (2 Ga and 2 Zn at a mean 2.03 Å in the crystal). +1 is never the stable charge. Its own record has further notes. HSE06's, DD-r²SCAN's, HISS's and r²SCAN's rest on an extended curve.", "HSE06": 2.15, "DD-r²SCAN": 2.37, "HISS": 2.58, "r²SCAN": 1.67}, {"member": "Se_O in β-Ga₂O₃", "note": "It lies on site 1 of O's 3 kinds (3 Ga at a mean 1.91 Å in the crystal). +1 is never the stable charge. Its own record has further notes. HSE06's and r²SCAN's rest on an extended curve.", "HSE06": 2.21, "DD-r²SCAN": 2.49, "HISS": 2.64, "r²SCAN": 1.87}, {"member": "Se_O in monoclinic ZrO₂", "note": "Its own record has further notes. In Se_O(+2), Se has left its site. In Se_O(+1), Se has left its site.", "HSE06": 1.95, "DD-r²SCAN": 2.03, "HISS": 2.15, "r²SCAN": 1.8}, {"member": "Se_O in monoclinic HfO₂", "note": "It lies on site 2 of O's 2 kinds (3 Hf at a mean 2.08 Å in the crystal). +1 is never the stable charge. Its own record has further notes. In Se_O(+2), Se has left its site. In Se_O(+1), Se has left its site.", "HSE06": 2.02, "DD-r²SCAN": 2.1, "HISS": 2.22, "r²SCAN": 1.85}, {"member": "Se_O in α-Al₂O₃", "note": "+2 is never the stable charge. +1 is never the stable charge. Its own record has further notes.", "HSE06": 2.45, "DD-r²SCAN": 2.71, "HISS": 2.75, "r²SCAN": 2.18}], "agreement": {"margin": 0.03, "all methods": {"on_each_member's_sign": {"agree": 7, "disagree": 0}, "on_each_pair's_order": {"agree": 16, "disagree": 4, "too_close_to_tell": 1}}, "DD-r²SCAN against HSE06": {"on_each_member's_sign": {"agree": 7, "disagree": 0}, "on_each_pair's_order": {"agree": 20, "disagree": 0, "too_close_to_tell": 1}, "mean_difference": 0.173, "mean_absolute_difference_as_percent_of_the_mean_size": 8.5, "mean_absolute_difference_in_changes_between_members_as_percent_of_their_mean_size": 32.4}, "HISS against HSE06": {"on_each_member's_sign": {"agree": 7, "disagree": 0}, "on_each_pair's_order": {"agree": 19, "disagree": 2}, "mean_difference": 0.32, "mean_absolute_difference_as_percent_of_the_mean_size": 15.7, "mean_absolute_difference_in_changes_between_members_as_percent_of_their_mean_size": 41.5}, "r²SCAN against HSE06": {"on_each_member's_sign": {"agree": 6, "disagree": 0}, "on_each_pair's_order": {"agree": 12, "disagree": 2, "too_close_to_tell": 1}, "mean_difference": -0.277, "mean_absolute_difference_as_percent_of_the_mean_size": 13.3, "mean_absolute_difference_in_changes_between_members_as_percent_of_their_mean_size": 45.3}}}, {"quantity": "the classical barrier to capturing an electron, in eV, where the level is in the gap and the curves give one under 2.5", "methods_and_checks": ["DFT, in supercells of 120 to 224 sites, with the screened hybrid HSE06, r²SCAN with 1/ε∞ of exact exchange (DD-r²SCAN), the middle-range hybrid HISS and plain r²SCAN. Each has its own band edges and its own curves, along the line between the two charges' minima. A small v is a vacancy. These missed their lab check: half of 16 in HSE06 were 0.12 to 2.3 eV where the measured activation energy is under 0.09, so a high one doesn't show that the real capture is slow."], "members": [{"member": "Se_O in wurtzite ZnO", "note": "Its own record has further notes. HSE06's, DD-r²SCAN's and HISS's rest on an extended curve.", "HSE06": 0.01, "DD-r²SCAN": 0.01, "HISS": 0.0}, {"member": "Se_O in bixbyite In₂O₃", "note": "+1 is never the stable charge. HSE06's, DD-r²SCAN's, HISS's and r²SCAN's rest on an extended curve.", "DD-r²SCAN": 0.06}, {"member": "Se_O in crystalline InGaZnO₄, with Ga and Zn ordered in rows", "note": "It lies on site 3 of O's 4 kinds (2 Ga and 2 Zn at a mean 2.03 Å in the crystal). +1 is never the stable charge. Its own record has further notes. HSE06's, DD-r²SCAN's and HISS's rest on an extended curve.", "DD-r²SCAN": 0.07}, {"member": "Se_O in β-Ga₂O₃", "note": "It lies on site 1 of O's 3 kinds (3 Ga at a mean 1.91 Å in the crystal). +1 is never the stable charge. Its own record has further notes. HSE06's, DD-r²SCAN's, HISS's and r²SCAN's rest on an extended curve.", "HSE06": 0.0, "DD-r²SCAN": 0.08, "HISS": 0.02, "r²SCAN": 0.0}, {"member": "Se_O in monoclinic ZrO₂", "note": "Its own record has further notes. In Se_O(+2), Se has left its site. In Se_O(+1), Se has left its site. HSE06's, HISS's and r²SCAN's rest on an extended curve.", "r²SCAN": 0.05}, {"member": "Se_O in monoclinic HfO₂", "note": "It lies on site 2 of O's 2 kinds (3 Hf at a mean 2.08 Å in the crystal). +1 is never the stable charge. Its own record has further notes. In Se_O(+2), Se has left its site. In Se_O(+1), Se has left its site. HSE06's, DD-r²SCAN's, HISS's and r²SCAN's rest on an extended curve."}, {"member": "Se_O in α-Al₂O₃", "note": "+2 is never the stable charge. +1 is never the stable charge. Its own record has further notes."}]}, {"quantity": "the classical barrier to capturing a hole, in eV, where the level is in the gap and the curves give one under 2.5", "methods_and_checks": ["DFT, in supercells of 120 to 224 sites, with the screened hybrid HSE06, r²SCAN with 1/ε∞ of exact exchange (DD-r²SCAN), the middle-range hybrid HISS and plain r²SCAN. Each has its own band edges and its own curves, along the line between the two charges' minima. A small v is a vacancy. These missed their lab check: half of 16 in HSE06 were 0.12 to 2.3 eV where the measured activation energy is under 0.09, so a high one doesn't show that the real capture is slow."], "members": [{"member": "Se_O in wurtzite ZnO", "note": "Its own record has further notes."}, {"member": "Se_O in bixbyite In₂O₃", "note": "+1 is never the stable charge.", "HSE06": 0.01, "DD-r²SCAN": 0.05, "HISS": 0.04, "r²SCAN": 0.04}, {"member": "Se_O in crystalline InGaZnO₄, with Ga and Zn ordered in rows", "note": "It lies on site 3 of O's 4 kinds (2 Ga and 2 Zn at a mean 2.03 Å in the crystal). +1 is never the stable charge. Its own record has further notes. r²SCAN's rests on an extended curve.", "DD-r²SCAN": 0.01, "HISS": 0.06}, {"member": "Se_O in β-Ga₂O₃", "note": "It lies on site 1 of O's 3 kinds (3 Ga at a mean 1.91 Å in the crystal). +1 is never the stable charge. Its own record has further notes.", "HSE06": 0.01, "DD-r²SCAN": 0.0, "HISS": 0.01}, {"member": "Se_O in monoclinic ZrO₂", "note": "Its own record has further notes. In Se_O(+2), Se has left its site. In Se_O(+1), Se has left its site.", "r²SCAN": 0.0}, {"member": "Se_O in monoclinic HfO₂", "note": "It lies on site 2 of O's 2 kinds (3 Hf at a mean 2.08 Å in the crystal). +1 is never the stable charge. Its own record has further notes. In Se_O(+2), Se has left its site. In Se_O(+1), Se has left its site.", "HSE06": 0.09, "r²SCAN": 0.0}, {"member": "Se_O in α-Al₂O₃", "note": "+2 is never the stable charge. +1 is never the stable charge. Its own record has further notes.", "HSE06": 0.01, "HISS": 0.09, "r²SCAN": 0.06}]}]}